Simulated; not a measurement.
{"formula": "Tb3Au3Ga8", "space_group": "Immm", "property": "relaxed structure and formation energy", "method": {"name": "r²SCAN", "program": "our DFT code", "known_error": "On compounds of trivalent lanthanides with 4f in the core in our tests, it missed measured volumes by 1.5% and five formation enthalpies by 0.1 eV per atom on average. Its competing phases and elements may have used one too. Put on one zero, their energies agreed within 0.13 meV per atom in nine of ten, but about one magnetic run in fifty ended in another state."}, "notes": ["A learned potential took the relaxation's first steps, and DFT finished it. No distortion of lower symmetry was looked for, except any that an order of spins or orbitals brings, so the crystal may be unstable against one.", "The values with spin–orbit coupling rest on a further run, with no atom moved. All the others leave it out. The coupling's change in the states at the Fermi level is from a coarse mesh of k-points, which in our tests left it up to 0.06 per eV per atom off.", "The hull is built from a list of measured and predicted phases of these elements, in the same method. Most of those were relaxed by a learned potential and then loosely by DFT, which in a few left the potential's cell as it was.", "The states at the Fermi level are averaged over about 0.1 eV.", "A label such as Tb1 counts that element's sites, in the structure's order.", "Our list of phases has no other structure of this formula, so none was compared.", "Tb is calculated as trivalent, with its 4f electrons held in the core, so their moment and levels are left out. Its PAW file is pslibrary's, regenerated with an added f projector that was set by agreement with VASP.", "Holding 4f in the core leaves false steps in formation energy from one lanthanide to the next. The energy above the hull mostly cancels these steps. A frozen 4f shell overstates the lanthanides' contraction.", "Its values with spin–orbit coupling are our DFT code's without it, plus the changes that VASP finds in r²SCAN, since our DFT code can't add it with our PAW files that hold 4f electrons in the core."], "structure": {"cell": {"a": 4.299, "b": 9.574, "c": 12.704}, "sites": [["Tb", "2a", 0, 0, 0], ["Tb", "4i", 0, 0, 0.3076], ["Au", "2d", 0.5, 0, 0.5], ["Au", "4h", 0, 0.2093, 0.5], ["Ga", "8l", 0, 0.2797, 0.1409], ["Ga", "8l", 0, 0.3711, 0.3372]], "relaxed_in": "r²SCAN", "before_relaxation": {"source": "a calculated one from the Materials Project", "space_group": "Immm", "cell": {"a": 4.302, "b": 9.553, "c": 12.721}, "sites": [["Tb", "2a", 0, 0, 0], ["Tb", "4i", 0, 0, 0.3067], ["Au", "2d", 0.5, 0, 0.5], ["Au", "4h", 0, 0.2086, 0.5], ["Ga", "8l", 0, 0.2801, 0.1413], ["Ga", "8l", 0, 0.3708, 0.3376]]}}, "values": {"formation_energy_eV_per_atom": -0.621, "energy_above_hull_meV_per_atom": 39, "band_gap_eV": 0.0, "states_at_fermi_level_per_eV_per_atom": 0.23, "unenhanced_sommerfeld_coefficient_mJ_per_K2_per_mol_of_atoms": 0.54, "density_g_per_cm3": 10.32, "volume_Å3_per_atom": 18.68, "magnetic_order_without_4f_moments": "none", "formation_energy_with_spin_orbit_eV_per_atom": -0.618, "band_gap_with_spin_orbit_eV": 0.0, "states_at_fermi_level_with_spin_orbit_per_eV_per_atom": 0.23, "dimensions_of_bonding": 3, "is_polar": false, "nearest_neighbours_Å": {"Ga–Ga": 2.47, "Au–Ga": 2.58, "Tb–Ga": 3.08}, "neighbours": {"Tb1": "12 Ga (4 at 3.22 and 8 at 3.23 Å) and 4 Au at 3.52 Å", "Tb2": "10 Ga (4 at 3.08, 4 at 3.09 and 2 at 3.41 Å) and 4 Au (2 at 3.16 and 2 at 3.26 Å)", "Au1": "4 Ga at 2.77 Å, 4 Au at 2.94 Å and 4 Tb at 3.26 Å [cuboctahedron]", "Au2": "6 Ga (2 at 2.58 and 4 at 2.80 Å), 2 Au at 2.94 Å and 4 Tb (2 at 3.16 and 2 at 3.52 Å)", "Ga1": "3 Ga (2 at 2.60 and 1 at 2.64 Å), 3 Au (1 at 2.77 and 2 at 2.80 Å) and 4 Tb (2 at 3.08, 1 at 3.22 and 1 at 3.41 Å)", "Ga2": "4 Ga (1 at 2.47, 2 at 2.60 and 1 at 2.64 Å), 1 Au at 2.58 Å and 4 Tb (2 at 3.09 and 2 at 3.23 Å)"}, "shortest_distances_of_other_pairs_Å": {"Tb–Tb": 3.91}, "lowest_mixture_of_other_formulas": [{"formula": "TbAuGa3", "space_group": "I4mm", "share_of_atoms": 0.893, "formation_energy_eV_per_atom": -0.627, "structure_is_by_analogy": true}, {"formula": "TbAuGa", "space_group": "Imm2", "share_of_atoms": 0.107, "formation_energy_eV_per_atom": -0.93, "structure_is_by_analogy": true}], "energy_above_that_mixture_meV_per_atom": 39}, "notes_on_the_results": {"notes": ["The formation energy is relative to hcp Tb (taken without spin, though weak 5d moments would lower that metal by about 20 meV per atom in r²SCAN with 4f frozen), fcc Au and α-Ga.", "The relaxed crystal is itself among the listed phases, one from the Materials Project, and the Materials Project or the COD lists a sample in its space group.", "No lower state came from starting with parallel spins.", "Its electrons could fill whole bands, but these overlap the next by at least 0.87 eV."]}, "run_times": {"relaxation_and_ground_state": ["The learned potential PET-OMat, first guess at the structure, which DFT may not use (14 atoms): 11 s on 4 vCPUs (AMD EPYC).", "Our DFT code, r²SCAN single point, 2 runs (14 atoms): 14 s (135 k-points, light settings) and 21 s (40 k-points, spin-polarised) on 4 vCPUs (AMD EPYC).", "Our DFT code, r²SCAN single point, 3 runs (14 atoms): from 10 s (135 k-points, spin-polarised, light settings) to 24 s (400 k-points) on 16 vCPUs (AMD EPYC), summing to 44 s.", "Our DFT code, r²SCAN relaxation, 2 runs (14 atoms): 15 s (135 k-points, 5 steps) and 26 s (400 k-points, 4 steps) on 16 vCPUs (AMD EPYC).", "Our DFT code, r²SCAN single point with band energies (14 atoms, 160 k-points, bands at 166 k-points): 21 s on 16 vCPUs (AMD EPYC)."]}}